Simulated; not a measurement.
{"formula": "BaV12S16", "space_group": "Cm", "property": "orbital make-up of the electronic states", "method": {"name": "r²SCAN, with Löwdin's projections of the states", "program": "our DFT code", "known_error": "In our tests on 61 crystals, our DFT code and VASP agreed within 0.05 eV on a centre and 1 point on a share nine times in ten, but another choice of orbitals often changes a share by 10 to 60% of itself, and typically moves a centre by 0.1 eV, or by 0.3 for an early metal's d and 0.7 for a metal's p."}, "notes": ["Our DFT code projects the states on free atoms' orbitals, made orthogonal by Löwdin's method, and our own script averages over energy, so counts and shares are approximate.", "A shell's centre is the mean energy of the middle 80% of its filled states, over all its element's atoms, and its marks are the means around their 10% and 90% points. Its count includes its share of the bonds, so a formally empty shell has one too.", "Energies are from the valence-band top, and states are counted down to −17 eV. A shell may have gaps between its marks, so its centre is a mean and needn't be a level. Weight in a distant band can pull a mark far out, and the centre too.", "The shares of the highest filled and the lowest empty state are means over any states that are degenerate with them. Those within 0.3 eV can differ, since a flatter band nearby can outweigh that state.", "The rest of the states lies in shells that aren't named, such as most elements' outer s, or in no orbital, as between the atoms. Most metals' empty p shells aren't projected on, so their neighbours' counts and shares take in part of that weight.", "The empty d shell of Ba is projected on for the shares, and not for the counts.", "The d shell of Ba is wide enough to take in part of the neighbours' states, so its weight in the filled states can be too high.", "These states are calculated without spin–orbit coupling, which would split Ba 5p.", "The remaining notes are on the crystal's structure and ground state.", "r²SCAN can choose the wrong magnetic order, or give one to a crystal that really has none."], "caution": "The crystal's structure or ground state is in some doubt; see the notes after the results.", "structure": {"cell": {"a": 18.574, "b": 6.929, "c": 9.349, "beta": 119.55}, "sites": [["Ba", "2a", 0.0006, 0, 0.0023], ["V", "2a", 0.0643, 0, 0.4818], ["V", "2a", 0.1804, 0, 0.8755], ["V", "2a", 0.2579, 0, 0.6469], ["V", "2a", 0.5635, 0, 0.4784], ["V", "2a", 0.6766, 0, 0.8737], ["V", "2a", 0.7554, 0, 0.6407], ["V", "4b", 0.2457, 0.2534, 0.3611], ["V", "4b", 0.3182, 0.2468, 0.1246], ["V", "4b", 0.4359, 0.2494, 0.5146], ["S", "2a", 0.0244, 0, 0.6901], ["S", "2a", 0.1568, 0, 0.359], ["S", "2a", 0.3233, 0, 0.9529], ["S", "2a", 0.3338, 0, 0.3331], ["S", "2a", 0.524, 0, 0.6884], ["S", "2a", 0.6547, 0, 0.3542], ["S", "2a", 0.82, 0, 0.9514], ["S", "2a", 0.8342, 0, 0.3314], ["S", "4b", 0.1658, 0.2496, 0.6671], ["S", "4b", 0.1738, 0.2492, 0.0478], ["S", "4b", 0.3482, 0.251, 0.6509], ["S", "4b", 0.4754, 0.2505, 0.302]], "relaxed_in": "r²SCAN", "starting_structure": "a calculated one from the Materials Project"}, "values": {"filled_shells": {"Ba 5p": {"electrons_per_atom": 6.0, "centre_eV": -14.21, "lower_mark_eV": -14.7, "upper_mark_eV": -13.3}, "V 3d": {"electrons_per_atom": 3.8, "centre_eV": -2.07, "lower_mark_eV": -5.8, "upper_mark_eV": -0.3}, "S 3p": {"electrons_per_atom": 4.8, "centre_eV": -4.1, "lower_mark_eV": -6.0, "upper_mark_eV": -2.2}}, "shares_within_0.3_eV_of_the_valence_band_top_percent": {"V 3d": 81, "S 3p": 16, "the rest": 2}, "shares_within_0.3_eV_of_the_conduction_band_bottom_percent": {"V 3d": 83, "S 3p": 14, "Ba 5d": 1, "the rest": 3}, "shares_of_the_highest_filled_state_percent": {"V 3d": 80, "S 3p": 19, "the rest": 1}, "shares_of_the_lowest_empty_state_percent": {"V 3d": 83, "S 3p": 13, "the rest": 4}}, "ground_state": {"method": "r²SCAN", "program": "our DFT code", "energy_above_hull_meV_per_atom": 7, "magnetic_order": "ferrimagnetic"}, "notes_on_the_results": {"notes": ["The highest energy at which Ba 5p holds most of the states is −14.25 eV, with no empty range between that and the next filled states.", "The remaining notes are on the crystal's structure and ground state.", "Its opposed V moments are equal, as in an antiferromagnet, and it counts as ferrimagnetic only because no symmetry relates their sites.", "In its magnetic order, a distortion strains the crystal by up to 0.5% and shifts atoms by up to 0.03 Å, which is averaged out in the structure that is given.", "Without a U, the gap in r²SCAN of a compound with moments on an open d shell can be several times too narrow."]}, "run_times": {"this_property": ["Our DFT code, r²SCAN single point with density of states, 2 runs (29 atoms, 80 k-points, 441-point k-mesh for the density of states, spin-polarised): 9.3 to 20 min each on 16 vCPUs.", "Of these, the runs added for the analysis of the shells (methods run: r²SCAN) used 2.5 vCPU-hours.", "Of these, the runs added for the analysis of the band edges (methods run: r²SCAN) used 5.4 vCPU-hours.", "A calculation may also rest on runs that weren't added for it."]}}